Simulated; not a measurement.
{"step": "cyclo[CH(SiCl2)CHCHCHCH]* → (Cp)* + SiCl2*", "abbreviations": {"Cp": "cyclopentadienyl, C5H5"}, "face": "C54-TiSi₂(131)", "about": "Part of a network of reactions for the thermal atomic layer deposition of TiSi2 on itself. The slab was cut from the crystal at rev-vdW-DF2's lattice (a = 4.805, b = 8.267, c = 8.541 Å), and is 7.5 Å thick, with its lowest 50% of atoms held and Si and Ti outermost. In rev-vdW-DF2 its surface energy is 10% above that of the lowest face that was tried, (111), at chemical potentials midway between those of the film's equilibria with its two neighbouring solids. In rev-vdW-DF2's tests of this slab with Cl, CO and an adatom, a finer k-mesh than the energies' moved an energy of adsorption by up to 0.01 eV (0.8%), a wider cell (where the site was the same) by 0.008 eV (0.5%), and more held layers by 0.01 eV (0.7%), where the percentages are of those energies' mean size. By rev-vdW-DF2's static energies this ending would take up more Si even at the film's Si-poor limit, so a lone fragment here binds to a face that would probably be partly covered. The film is taken to be this form of the crystal, though it may grow in another, or be amorphous.", "method": "Plane-wave PAW DFT in our DFT code. rev-vdW-DF2 made the structures and vibrations, from starts that learned potentials proposed, and r²SCAN+rVV10, optB88-vdW and RPBE are single points on those structures. optB88-vdW is close kin to rev-vdW-DF2, so their agreement shows little, and RPBE has no dispersion, so it binds large fragments too weakly. A star marks what is adsorbed. Each fragment is alone in its cell on a clean face, where a film that grows is crowded and rough. Energies are electronic, with no zero-point energy unless they say so. The slab is Ti24Si48, with its lowest 36 atoms held, in a cell of 1.11 nm² by 25 Å, with a dipole correction. Its k-mesh is 2×2 shifted for structures and 3×3 shifted for energies, which are extrapolated from a Gaussian smearing of 0.2 eV. Each energy had a search for lower electronic states. rev-vdW-DF2's also tested for a magnet, and the other methods have spin only where it found one. Wavenumbers are with the slab held still, so by the reduced mass the stretch of a bond to one of its atoms is too low, by up to about half where that atom is much the lighter. Reactants and products are each at their lowest found, and apart, from runs that aren't among those timed here. Atoms count as bonded within 1.22 times the sum of their covalent radii plus 0.1 Å, and hollows of different stacking aren't told apart.", "search": "The learned potential PET-MAD began 18 scans and 40 guesses with the bonds half made, and refined the lowest, which it also tried at 24 other places. Another learned potential climbed from 32 copies of the lowest tops. DFT tried 2 of the lowest paths, and a lower one may exist. Moves between sites and conformers are taken to be faster than the step. One calculator jumped between all these structures, which is the likely cause of any warning on its trajectory's energy.", "known_errors": ["Against 15 barriers of small molecules on Ru, Rh, Ir and NiAl, derived from measurements (three are those of functionals that match molecular beams, one of them RPBE), the mean absolute error was 0.41 eV (46% of the mean size) in rev-vdW-DF2, 0.50 (55%) in r²SCAN+rVV10, 0.35 (39%) in optB88-vdW and 0.16 (18%) in RPBE. On average rev-vdW-DF2 put the 7 from the gas 0.56 eV (77%) too low, the 5 splittings on the surface 0.29 eV (31%) too low and the 3 recombinations 0.28 eV (22%) too high. In rev-vdW-DF2, 29 differences between them of over 0.2 eV (0.87 on average) were 58% off, and 86% had the right sign. So rev-vdW-DF2 missed our pass mark (0.2 eV and 25%, with differences under 50% off and 85% right in sign). RPBE met it. Trends between faces are barely tested. No measured case had a halogen, a precursor or a large ligand, or was on Mo or a silicide.", "A random 162 steps were searched again on PET-MAD alone, about three times as hard and from another seed. In rev-vdW-DF2 its top was over 0.1 eV lower (about 14% of a typical barrier) in 24, and that much higher in 11. Only 10 of the lower ones were converged saddles that lead to the products, and those were at most 0.5 eV lower.", "As a test of the program alone, VASP made r²SCAN+rVV10 single points on the same structures for 1099 steps of smaller fragments without spin. Its barriers differed from our DFT code's by a mean 0.004 eV (0.6% of their mean size), and by at most 0.03."], "outcome": "The top is a saddle that was converged on DFT's forces, with a negative curvature along its mode. DFT relaxations from its two sides gave the structures before and after it. Those could stop at 0.05 eV/Å, so either may be a shelf and no true minimum.", "top_above_the_reactants_eV": {"r²SCAN+rVV10": 0.84, "optB88-vdW": 0.75, "RPBE": 0.69}, "reaction_energy_eV": {"rev-vdW-DF2": -1.27, "r²SCAN+rVV10": -1.38, "optB88-vdW": -1.27, "RPBE": -1.45, "range": "0.18 eV, 13% of their mean size (0.11 eV without RPBE)", "signs": "agree"}, "rates": {"about": "By transition-state theory, at kT/h over the highest in free energy of the top and the two sides, with no tunnelling, diffusion or count of equivalent paths. Where two fragments meet, a constant is per site, and is to be multiplied by both coverages. The adsorbate's atoms vibrate harmonically on a rigid slab, with imaginary modes and those under 50 cm⁻¹ raised to that, which understates the entropy of what is loosely bound.", "°C": [200, 300, 400], "forward": {"rev-vdW-DF2_zero_point_change_to_the_top_eV": -0.05, "rev-vdW-DF2_prefactor_over_the_top_at_300_°C_per_s": "2.0e+13", "log10_rate_constant_per_s": {"rev-vdW-DF2": [5.7, 7.1, 8.1], "r²SCAN+rVV10": [4.8, 6.3, 7.4], "optB88-vdW": [5.8, 7.2, 8.1], "RPBE": [6.4, 7.7, 8.6], "range": [1.6, 1.4, 1.2], "range_without_RPBE": [1.0, 0.9, 0.7]}}, "backward": {"rev-vdW-DF2_zero_point_change_to_the_top_eV": -0.11, "rev-vdW-DF2_prefactor_over_the_top_at_300_°C_per_s": "4.1e+12", "log10_rate_constant_per_s": {"rev-vdW-DF2": [-7.8, -4.2, -1.7], "r²SCAN+rVV10": [-9.9, -5.9, -3.1], "optB88-vdW": [-7.7, -4.1, -1.6], "RPBE": [-9.1, -5.2, -2.5], "range": [2.2, 1.8, 1.5], "range_without_RPBE": [2.2, 1.8, 1.5]}}}, "in_rev-vdW-DF2": {"apart": {"cyclo[CH(SiCl2)CHCHCHCH]*": "Si to 1 Si and 2 Ti; Cl to 1 Ti; C to 1 Si; C to 2 Ti; C to 1 Ti", "(Cp)*": "C to 1 Ti (×5)", "SiCl2*": "Cl to 1 Ti (×2); Si to 3 Si and 2 Ti"}, "along_the_path": {"before": {"parting_Si2–C4_Å": 1.94, "bonded": "Si to 1 Si and 2 Ti; Cl to 1 Ti; C to 1 Si; C to 2 Ti; C to 1 Ti"}, "top": {"eV_against_the_top_on_the_structures_mesh": 0.0, "parting_Si2–C4_Å": 2.64, "bonded": "Si to 1 Si and 2 Ti; Cl to 1 Ti; C to 1 Si; C to 2 Ti; C to 1 Ti"}, "after": {"eV_against_the_top_on_the_structures_mesh": -1.36, "parting_Si2–C4_Å": 4.02, "bonded": "Si to 1 Si and 2 Ti; Cl to 1 Ti; C to 1 Ti (×5)"}}, "at_the_top": {"bonds_to_the_slab_Å": {"Si2–Ti(s)": [2.43, 3.1], "Si2–Si(s)": [2.73], "Cl3–Ti(s)": [2.42], "C6–Si(s)": [1.98], "C8–Ti(s)": [2.45, 2.46], "C10–Ti(s)": [2.26]}, "own_bonds_Å": {"Cl1–Si2": 2.11, "Si2–Cl3": 2.34, "C4–C6": 1.48, "C6–C8": 1.51, "C8–C10": 1.44, "C4–C12": 1.4, "C10–C12": 1.43}, "bader_charge_e": -1.48, "bader_charges_e": {"Cl1": -0.74, "Si2": 0.94, "Cl3": -0.68, "C4": -0.13, "C6": -0.52, "C8": -0.35, "C10": -0.23, "C12": -0.03}, "work_function_eV": {"clean": 4.38, "with_it": 4.39}, "d_band_centre_of_the_bonded_atoms_when_clean_eV": 1.09, "largest_move_of_a_slab_atom_Å": 0.15, "wavenumbers_cm-1": "222i 53 70 81 112 125 143 152 185 195 213 249 287 303 475 537 591 628 673 757 799 820 869 872 895 958 1013 1028 1054 1195 1215 1290 1347 1398 2747 3008 3033 3081 3119", "structure_Å": "Cl1 0.00 0.00 3.35; Si2 -1.26 0.33 1.69; Cl3 -2.08 2.39 2.42; C4 -3.34 -0.91 2.74; H5 -2.55 -0.78 3.48; C6 -3.47 -2.11 1.88; H7 -2.93 -3.02 2.15; C8 -4.95 -2.23 1.56; H9 -5.43 -3.24 1.57; C10 -5.58 -1.08 2.16; H11 -6.67 -0.95 2.29; C12 -4.59 -0.30 2.82; H13 -4.81 0.62 3.37; Ti(s) -1.18 -0.19 -0.69; Ti(s) -2.20 2.77 0.03; Si(s) 0.44 1.59 -0.03; Si(s) -3.17 -1.59 -0.01; Ti(s) -4.94 -3.43 -0.57; Ti(s) -5.82 -0.55 -0.02"}}, "run_times": ["a search for a fragment's poses with the learned potential PET-MAD (85 atoms): 680 s on 16 vCPUs (Intel Xeon).", "a search for a step's saddles with the learned potential PET-MAD (85 atoms): 422 s on 16 vCPUs (AMD EPYC).", "rev-vdW-DF2 search for a saddle and its ends in our DFT code, with the learned potential PET-MAD choosing the steps, 2 runs (85 atoms): 174 to 803 s each on 16 vCPUs (AMD EPYC, Intel Xeon).", "rev-vdW-DF2 relaxation of a slab in our DFT code (72 atoms): 31 s on 16 vCPUs (AMD EPYC).", "rev-vdW-DF2 single point on a slab in our DFT code, with a search for lower electronic states, 3 runs (72 to 85 atoms): 14 to 344 s each on 16 vCPUs (AMD EPYC).", "r²SCAN+rVV10 single point on a slab in our DFT code, with a search for lower electronic states, 2 runs (72 to 85 atoms): 100 to 104 s each on 16 vCPUs (AMD EPYC).", "optB88-vdW single point on a slab in our DFT code, with a search for lower electronic states, 2 runs (72 to 85 atoms): 31 to 63 s each on 16 vCPUs (AMD EPYC).", "RPBE single point on a slab in our DFT code, with a search for lower electronic states, 2 runs (72 to 85 atoms): 40 to 56 s each on 16 vCPUs (Intel Xeon).", "searches for saddles and their ends with a learned potential, and not DFT (85 atoms): 21 s on one shared H100.", "rev-vdW-DF2 force constants of an adsorbate by finite differences in our DFT code, 3 runs (85 atoms): 334 to 1,018 s each on 16 vCPUs (Intel Xeon)."]}